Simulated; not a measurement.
{"formula": "Bi12TiO20", "space_group": "I23", "property": "Bader charges", "method": {"name": "r²SCAN, with Bader's analysis of the density", "program": "our DFT code", "known_error": "In our tests on over 100 crystals, our DFT code's and VASP's mean charges of an element differed by 0.01 e in the median, and by about 0.3 e at most, in perchlorates, where our DFT code's match a calculation with all the electrons."}, "notes": ["A Bader charge is not an oxidation state: in a salt it's usually smaller, and in an alloy it also counts how the atoms share the space.", "Our own script averages the atoms' charges, and gives any maximum of the density on a bond between two like atoms of a non-metal or metalloid to those atoms.", "The values leave out spin–orbit coupling.", "The remaining notes are on the crystal's structure and ground state.", "With spin–orbit coupling a gap in r²SCAN is usually too narrow, so it needn't be nearer the real one than the gap without."], "caution": "The crystal's structure or ground state is in some doubt; see the notes after the results.", "structure": {"cell": {"a": 10.217}, "sites": [["Bi", "24f", 0.0159, 0.1769, 0.3189], ["Ti", "2a", 0, 0, 0], ["O", "8c", 0.1932, 0.1932, 0.1932], ["O", "8c", 0.3967, 0.3967, 0.3967], ["O", "24f", 0.0125, 0.3667, 0.7478]], "relaxed_in": "r²SCAN", "starting_structure": "a calculated one from the Materials Project"}, "values": {"mean_charges_e": {"Bi": 1.89, "Ti": 2.18, "O": -1.24}, "mean_basin_volumes_Å3": {"Bi": 19.9, "Ti": 8.1, "O": 14.3}}, "ground_state": {"method": "r²SCAN", "program": "our DFT code", "energy_above_hull_meV_per_atom": 0, "magnetic_order": "none"}, "notes_on_the_results": {"notes": ["The remaining notes are on the crystal's structure and ground state.", "The ground state's band edges weren't searched for again with spin–orbit coupling, so its gap with that may be too wide.", "Without spin–orbit coupling, a wide gap in r²SCAN of an oxide of Bi is typically within about 10% of the measured edge of absorption."]}, "run_times": {"this_property": ["Our DFT code, r²SCAN single point with Bader charges (33 atoms, 5×5×5 k-mesh): 25 s on 16 vCPUs (AMD EPYC)."]}}